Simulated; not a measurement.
{"formula": "Ba4CeV3O12", "space_group": "Im-3m", "property": "relaxed structure and formation energy", "method": {"name": "r²SCAN+U (U = 1 eV on Ce and 1 eV on V)", "program": "dft", "known_error": "On oxides and halides of Ce and uranium in our tests, it missed measured formation enthalpies by 0.04 eV per atom on average."}, "notes": ["A learned potential took the relaxation's first steps, and DFT finished it. No distortion of lower symmetry was looked for, except any that an order of spins or orbitals brings, so the crystal may be unstable against one.", "The hull is built from a list of measured and predicted phases of these elements, in the same method. Most of those were relaxed by a learned potential and then loosely by DFT, which in a few left the potential's cell as it was.", "The energies of the metals with a U, and of O₂, F₂ and Cl₂, each have a shift that is fitted to measured formation enthalpies.", "A label such as O1 counts that element's sites, in the structure's order.", "The formation energy is relative to bcc Ba, Ce's fitted energy, V's fitted energy and O₂'s fitted energy.", "Our list of phases has no other structure of this formula, so none was compared.", "In our tests on six oxides and oxyhalides of Ti or V with one d electron, the gap in r²SCAN with a U was 0.1 to 0.7 eV too narrow in three, but about 0.8 too wide in the three whose measured gaps are only 0.1 to 0.2 eV.", "r²SCAN+U can choose the wrong magnetic order, or give one to a crystal that really has none.", "A U can give moments to a compound with one d electron that really has none, as it does the metal SrVO₃, and VO₂, whose ions really pair."], "caution": "Some of these results are doubtful; see the notes after them.", "structure": {"cell": {"a": 8.139}, "sites": [["Ba", "8c", 0.25, 0.25, 0.25], ["Ce", "2a", 0, 0, 0], ["V", "6b", 0, 0.5, 0.5], ["O", "12d", 0.25, 0, 0.5], ["O", "12e", 0.2695, 0, 0]], "relaxed_in": "r²SCAN+U (U = 1 eV on Ce and 1 eV on V)", "before_relaxation": {"source": "a calculated one from the Alexandria database", "space_group": "Im-3m", "cell": {"a": 8.247}, "sites": [["Ba", "8c", 0.25, 0.25, 0.25], ["Ce", "2a", 0, 0, 0], ["V", "6b", 0, 0.5, 0.5], ["O", "12d", 0.25, 0, 0.5], ["O", "12e", 0.2679, 0, 0]]}}, "values": {"formation_energy_eV_per_atom": -2.994, "energy_above_hull_meV_per_atom": 111, "band_gap_eV": 0.84, "density_g_per_cm3": 6.37, "volume_Å3_per_atom": 13.48, "magnetic_order": "ferromagnetic", "kind_of_order_is_decided_in_this_method": true, "net_moment_μB_per_formula_unit": 3.0, "dimensions_of_bonding": 3, "is_polar": false, "nearest_neighbours_Å": {"V–O": 1.88, "Ce–O": 2.19, "Ba–O": 2.88}, "neighbours": {"Ba": "12 O at 2.88 Å [BaO₁₂ cuboctahedron]", "Ce": "6 O at 2.19 Å [CeO₆ octahedron]", "V": "6 O (2 at 1.88 and 4 at 2.03 Å) [VO₆ octahedron]", "O1": "2 V at 2.03 Å (180° apart) and 4 Ba at 2.88 Å", "O2": "1 V at 1.88 Å, 1 Ce at 2.19 Å and 4 Ba at 2.88 Å"}, "shortest_distances_of_other_pairs_Å": {"Ba–Ce": 3.52, "Ba–V": 3.52}, "lowest_mixture_of_other_formulas": [{"formula": "Ba3V2O8", "space_group": "R-3m", "share_of_atoms": 0.542, "formation_energy_eV_per_atom": -3.077, "structure_is_from": "the Materials Project"}, {"formula": "Ba2VO4", "space_group": "P2_1/c", "share_of_atoms": 0.233, "formation_energy_eV_per_atom": -2.958, "structure_is_from": "the Materials Project"}, {"formula": "CeVO3", "space_group": "P2_1/c", "share_of_atoms": 0.167, "formation_energy_eV_per_atom": -3.247, "structure_is_from": "the Materials Project"}, {"formula": "BaCe2O4", "space_group": "Pnma", "share_of_atoms": 0.058, "formation_energy_eV_per_atom": -3.552, "structure_is_from": "the Materials Project"}], "energy_above_that_mixture_meV_per_atom": 111}, "notes_on_the_results": {"notes": ["Through its 12 O, Ba shares faces with 6 Ba, 2 Ce and 6 V, and corners with 12 Ba. Through its 6 O, Ce shares faces with 8 Ba, and corners with 6 V. Through its 6 O, V shares faces with 8 Ba, and corners with 2 Ce and 4 V (V–O–V 180°).", "Occupations of the f and d shells' natural orbitals, out of 1 for each spin, with U = 1 eV on Ce and 1 eV on V: Ce, 0.11 × 3, 0.05 × 3, 0.00 in both spins; V, majority 0.93, 0.36, 0.28 × 3 and minority 0.31, 0.27, 0.17 × 2, 0.13.", "The electrons with a U may settle in several states, and this is the lowest that a search found in this cell.", "Whether the band gap is direct is left open, since the calculated cell is nearly 4 copies of a smaller one, whose bands it folds together."]}, "run_times": {"relaxation_and_ground_state": ["The learned potential PET-OMat, first guess at the structure, which DFT may not use (20 atoms): 11 s on 4 vCPUs (AMD EPYC).", "r²SCAN+U single point, 9 runs: from 19 s (20 atoms, 3×3×3 k-mesh, spin-polarised, light settings) to 1.8 min (40 atoms, 32 k-points, spin-polarised, light settings) on 4 vCPUs (Intel Xeon), summing to 6.4 min.", "r²SCAN+U single point, 6 runs (spin-polarised): from 28 s (20 atoms, 256 k-points) to 8.2 min (80 atoms, 64 k-points) on 16 vCPUs (Intel Xeon), summing to 15 min.", "r²SCAN+U search for the lowest filling of the orbitals, 2 runs (20 atoms, 2×2×2 k-mesh, spin-polarised, light settings): 16 to 44 s each on 4 vCPUs (Intel Xeon).", "r²SCAN+U relaxation, 2 runs (spin-polarised): 35 s (20 atoms, 4×4×4 k-mesh, 4 steps) and 4.2 min (40 atoms, 32 k-points, 6 steps) on 16 vCPUs (Intel Xeon).", "r²SCAN+U single point with band energies, 3 runs (20 atoms, 256 k-points, spin-polarised): from 24 s (bands at 7 k-points) to 30 s (bands at 29 k-points) on 16 vCPUs (Intel Xeon), summing to 81 s.", "Together these used 6.2 vCPU-hours."]}}